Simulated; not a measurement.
{"property": "adsorption energy", "adsorbate": "Ru(EtCp)(dmpd)", "adsorbate_name": "(2,4-dimethylpentadienyl)(ethylcyclopentadienyl)ruthenium", "adsorbate_formula": "C14H20Ru", "surface": "TiN(111), with a full layer of NH in the places of the next N", "series": ["Adsorption of compounds of Ru on TiN(111), with a full layer of NH in the places of the next N, changing the ligands", "Adsorption of Ru(EtCp)(dmpd) on TiN(111), changing how the surface is ended"], "definition": "The energy of the slab with one adsorbate, less those of the relaxed clean slab and the free adsorbate, so that a negative one means binding. It has no zero-point, thermal or spin–orbit term.", "method": "Plane-wave PAW DFT, with a dipole correction and Gaussian smearing of 0.2 eV, extrapolated to none. r²SCAN+rVV10 relaxed the slabs at a cutoff of 570 eV with a shifted 2×2 mesh, and their energies are single points with a shifted 3×3 mesh. rev-vdW-DF2 and vdW-DF2 each relaxed the lowest structure and its references again, with no search of its own (so a looser form may be lower in it) and with the slab scaled to its own lattice, at 510 eV (570 for vdW-DF2). The free adsorbate is in a box, at Γ with 0.01 eV of smearing, relaxed from a conformer that the learned potential OrbMol chose. The DFT code's cutoffs are the middle of a smooth edge, and its single points have its search for lower electronic states. The slab's runs have no spin, and that with the adsorbate was tested for a magnetic state.", "slab": "The slab was cut from the bulk crystal, with 7 atomic layers, of which 4 are Ti. The lowest 3 are held at the bulk's places. A held layer of O covers its back. Its cell has 48 Ti, 48 N, 12 H and 12 O, and one adsorbate on one side, which is 1.08 per nm².", "search": "The learned potential PET-MAD with D3 and another learned potential proposed poses from 240 starts and 48 further moves. DFT took a few steps in 14 trials, and went on to relax 3. The search was for the whole molecule, and didn't look for its reactions, whose products may lie much lower. A further search with PET-MAD, from 80 more starts, let the molecule's ligands slip on its metal, and DFT's trials include its best whole poses. Starts were put in contact, so a barrier may lie between the gas and a structure here.", "known_errors": "This sort of face wasn't checked against measurements. On others r²SCAN+rVV10 mostly bound small adsorbates too strongly, with mean errors of 23% for atoms, radicals and CO on bare metals, 31% for other molecules there and 41% on bare conducting compounds. Against the RPA on its own structures, on Cu, Ru, Mo and TiN, r²SCAN+rVV10 bound molecules more strongly by 0.42 eV on average (44%, in 38 cases), and atoms and radicals by 0.45 eV (12%, in 17). rev-vdW-DF2 did so by 21% and 13%. In 70 random cases, two searches that were at least as thorough as this one differed by over 0.05 eV in five (by up to 1.2 eV, or about 50%), and in a sixth only one of them found a minimum with the molecule whole. So a lower structure is missed in a few per cent or more. In 25 cases, 1.3 to 2 times the area moved the energy by 0.02 eV on average (1%), and 0.19 at most. On ten metallic faces two more held layers moved CO's and O's energies by 0.06 eV on average (2%), and by 0.13 at most.", "notes": ["The full, ordered layer is an idealised ending."], "adsorption_energy_eV": {"r²SCAN+rVV10": -0.91, "rev-vdW-DF2": -0.78, "vdW-DF2": -0.83}, "agreement": "The 3 functionals agree on the sign. They span 0.13 eV, or 14% of r²SCAN+rVV10's value.", "log10_of_the_desorption_rate_per_s": {"about": "Only an estimate, which takes the binding energy for the barrier. Its prefactor of 1e16 per second is assumed, and could be off by two or three powers of ten. Each 0.1 eV of error in the energy is about another, and r²SCAN+rVV10 mostly binds too strongly, so the true rate is probably higher, and may lie outside the range. A reaction may come first.", "150 °C": {"r²SCAN+rVV10": 5, "range_over_the_functionals": [5, 7]}, "300 °C": {"r²SCAN+rVV10": 8, "range_over_the_functionals": [8, 9]}}, "in_r²SCAN+rVV10": {"geometry": {"about": "A bond here is a distance within 0.4 Å of the sum of two covalent radii, or 0.3 Å with H.", "binding": "No atom of it is within bonding distance of the surface, and it has no ordinary hydrogen bond.", "pair_that_comes_nearest_to_a_bond_ang": {"adsorbate H to surface H": 1.96}, "height_of_its_lowest_C_over_the_outermost_N_ang": 3.09, "its_most_changed_bonds_free_and_adsorbed_ang": {"Ru–C": [[2.242, 2.2], [2.208, 2.247], [2.176, 2.199], [2.251, 2.24]]}, "largest_move_in_the_slab_but_for_H_ang": {"Ti": 0.02}, "shortest_distance_to_its_periodic_images_ang": 2.59}, "parts_of_the_energy_eV": {"straining_the_slab": 0.03, "straining_the_adsorbate": 0.03, "between_its_periodic_images_without_the_slab": -0.09, "joining_the_two_in_those_shapes": -0.88}, "rVV10's_term_within_the_whole_eV": -0.71, "bader_charges_e": {"net_on_the_adsorbate's_atoms": -0.01}, "dipole_of_the_free_adsorbate_debye": 1.55, "work_function_clean_and_covered_eV": [2.49, 2.15], "other_relaxed_structures": [{"binding": "No atom of it is within bonding distance of the surface, and it has no ordinary hydrogen bond.", "energy_from_the_same_zero_eV": -0.85}], "structure": {"about": "In Å, from the slab's nearest atom, with z along the outward normal.", "cell_ang": [[10.347, 0.0, 0.0], [-5.174, 8.961, 0.0], [0.0, 0.0, 34.0]], "adsorbate": ["Ru -2.21 2.02 3.18", "C -0.32 1.63 2.18", "C -0.62 0.50 3.02", "C -0.75 -0.92 2.57", "C 0.63 -1.58 2.44", "C -0.63 0.97 4.37", "C -0.34 2.36 4.37", "C -0.15 2.77 3.02", "H -0.20 1.61 1.10", "H -1.37 -1.47 3.28", "H -1.26 -0.95 1.60", "H 1.18 -1.52 3.39", "H 1.23 -1.09 1.68", "H 0.54 -2.64 2.18", "H -0.83 0.36 5.24", "H -0.29 3.00 5.24", "H 0.07 3.78 2.69", "C -3.80 1.02 2.08", "C -4.12 1.06 3.47", "C -4.34 -0.22 4.24", "C -4.13 2.28 4.20", "C -3.63 3.54 3.73", "C -3.38 4.62 4.75", "C -3.25 3.73 2.36", "H -3.59 0.03 1.68", "H -4.28 1.68 1.37", "H -3.77 -1.03 3.79", "H -5.40 -0.50 4.20", "H -4.05 -0.13 5.29", "H -4.29 2.21 5.27", "H -3.18 4.21 5.74", "H -4.25 5.28 4.82", "H -2.53 5.23 4.45", "H -3.89 3.46 1.54", "H -2.68 4.63 2.18"], "nearest_atoms_of_the_slab": ["H 0.00 0.00 0.00", "H -0.07 3.25 0.00", "H -5.31 3.15 0.01", "H -2.67 -1.40 0.01", "H 2.58 -1.39 0.01", "H -2.61 4.58 0.00", "H -2.56 1.66 0.02", "H -0.02 -2.88 0.01", "H -5.24 0.11 0.01", "N -0.03 0.13 -1.00", "N -0.04 3.13 -1.00", "N -5.21 3.12 -1.00", "N -2.62 1.63 -1.00", "H 2.56 1.63 0.02", "N -2.62 -1.36 -1.00", "N -5.21 0.13 -1.00", "N 2.55 -1.36 -1.00", "N -2.62 4.62 -1.01", "N -0.03 -2.85 -1.00", "Ti 0.82 1.64 -2.05", "Ti -4.34 1.63 -2.05", "N 2.55 1.63 -1.00", "H -0.04 6.11 0.02", "H 2.54 4.60 0.01", "Ti 0.83 -1.36 -2.08", "Ti -4.34 4.62 -2.07", "Ti -1.76 0.14 -2.06", "Ti -1.76 3.12 -2.08"]}}, "as_the_other_functionals_relaxed_it": {"rev-vdW-DF2": {"lattice_longer_by_percent": 0.1, "distance_from_its_H_to_H_ang": 2.01}, "vdW-DF2": {"lattice_longer_by_percent": 2.5, "distance_from_its_H_to_H_ang": 2.08}}, "orbital_levels_from_the_vacuum_eV": {"about": "An empty level within 1.2 eV of the vacuum is left out.", "r²SCAN+rVV10": {"free_adsorbate": {"highest_filled": -4.58}}}, "runs_below": "They are those on the slab with its adsorbate, and any that ran out of memory. The references' had like inputs, and are left out with their warnings. The first steps were stopped after six on purpose, which the DFT code can call a failure.", "run_times": ["run in the DFT code that needed more memory: 68 s on 8 vCPUs (AMD EPYC).", "relaxations with a learned potential, and not DFT (155 atoms): 53 s on one shared H100.", "search for poses with the learned potential PET-MAD-S 1.6.0 and D3, 2 runs (155 atoms): 2,111 to 2,252 s each on 16 vCPUs (AMD EPYC).", "r²SCAN+rVV10 first steps from several poses in the DFT code, 4 runs (155 atoms): 576 to 3,483 s each on 8 vCPUs (AMD EPYC, Intel Xeon).", "r²SCAN+rVV10 relaxation, 3 runs (155 atoms): 349 to 1,721 s each on 8 vCPUs (AMD EPYC, Intel Xeon).", "r²SCAN+rVV10 single point, 3 runs (155 atoms): 270 to 2,147 s each on 16 vCPUs (AMD EPYC, Intel Xeon).", "rev-vdW-DF2 relaxation (155 atoms): 1,090 s on 8 vCPUs (Intel Xeon).", "rev-vdW-DF2 single point (155 atoms): 74 s on 16 vCPUs (AMD EPYC).", "vdW-DF2 relaxation (155 atoms): 573 s on 8 vCPUs (Intel Xeon).", "vdW-DF2 single point (155 atoms): 170 s on 16 vCPUs (Intel Xeon)."]}